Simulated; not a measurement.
{"what": "Modifying a surface, as before an etch: added S, on bare Nb(110)", "coverage": "9 S atoms in the cell, which is 9.8 per nm², or 3/4 for each (1×1) cell of the unreconstructed face", "series": "The coverage changes, through 1, 3, 4, 6, 9, 12 and 18 in the cell.", "method": "Plane-wave PAW DFT in our DFT code, with a smooth cutoff centred on 570 eV, a shifted 3×4 mesh, a dipole correction, and Gaussian smearing of 0.2 eV, extrapolated to zero. Slabs and gases were relaxed in r²SCAN+rVV10. RPBE and rev-vdW-DF2 are single points on the r²SCAN+rVV10 structures and lattice, and of those only rev-vdW-DF2 has dispersion. The cell keeps the untreated lattice, so a modified layer can be strained. Energies have no zero-point, thermal or spin–orbit terms, and none is a barrier. Each slab's energy had a search for lower electronic states, spin-polarised ones included. Each gas is the lowest of a few shapes, in each functional's own lowest spin, which needn't be the measured ground state.", "starting_surface": "Nb₆₀, over 92.1 Å². The slab was cut from the bulk crystal, with 5 atomic layers. The lowest 2 are held at the bulk's places.", "search": "Basin hopping with short anneals, on the learned potentials PET-MAD-XS and PET-MAD-S (1.6), which have no spin, tried 10,814 structures, with the added atoms on the surface, in its bonds and beneath it. From the lowest, 400 more were tried on another learned potential. The lowest structures at a lower coverage (repeated at other sites), at a neighbouring coverage (after a further search) and with other added elements were also tried here, first on a learned potential. The surface's own atoms could move, but none was added or lost. A structure didn't count if a molecule had come off, if two like added atoms had bonded, if one lay among the held atoms, or if it stood over 6 Å above the starting top. DFT calculated 20 of them and relaxed 15, with PET-MAD-S choosing the optimiser's steps. DFT ranked them without spin, apart from the few that had a search for lower states, and then tried 17 of the others again with spin. The lowest in this cell needn't be the real surface's form, nor one that it can reach.", "known_errors": "This kind's check against measurements passed for structures, and missed for energies and levels. In r²SCAN+rVV10, 25 bond lengths of adatoms on metals, Si and Ge were off by a mean 1.3% (0.03 Å), and the commonest site was right in all 30 layers, though for I on Ni(100) the lowest structure was a rebuilt one, and not the measured overlayer. It overbound H, O, Cl and I on metals by a mean 12% of the bond to the free atom (0.41 eV in 14 cases, against a mark of 8%), and by 28% in the four with a halogen. On those 14, rev-vdW-DF2 erred by 12% and RPBE by 5%. They take the lowest calculated coverage, which can be below the measured one. In r²SCAN+rVV10, eight changes of a work function, ionisation energy or electron affinity were off by a mean 38% (0.51 eV, against a mark of 25%), and 11 of 12 measured signs were right. The largest error was 87% (2.6 eV), for O on diamond, where the search found a rebuilt layer that the real surface needn't have. Against nine measured enthalpies of reactions among main-group gases, the bare electronic energies were off by a mean 2% (0.16 eV) in r²SCAN+rVV10, 8% in RPBE, 5% in rev-vdW-DF2 and 2% in HSE06. Against four of tungsten's fluorides, which also lack spin–orbit coupling, r²SCAN+rVV10 overbound by a mean 7% (0.9 eV). Removal energies haven't been checked against measurements, and aren't etch rates. They can jump by several eV between coverages, with how well the hole heals. Of about 1,600 whose remaining atoms another calculation also reached, a fifth were over 10% lower with the rest in its lowest known form. RPBE's removal energies can be far below the others'. In one test each on Si, TiN and HfO₂, relaxing the slabs in RPBE at its own volume raised them by 1, 5 and 19% (up to 0.65 eV), which closed under a fifth of that difference. A second search, twice as hard and from another seed, ended over 0.05 eV a cell above or below the first in 3 of 78 plain overlayers, and in 33 of 76 rebuilt layers. Those 33 differed by a median 3% of the mean reaction energy (0.04 eV), and four by over 10%. On the same structures and one k-point, VASP differed from our DFT code by a mean 0.7% in both 173 reaction energies (0.01 eV) and 100 removal energies (0.03 eV). Lower structures can still have been missed. A rebuilt layer's shift of levels depends on the structure that its search ended in, which all the methods share. In 76 such layers a second search moved it by a mean 22% (0.24 eV) in r²SCAN+rVV10, and by up to 2 eV, with a change of sign. It moved 78 plain overlayers' shifts by a mean 4%, and seven of those by 0.05 to 0.5 eV.", "lowest_structure_in_r²SCAN+rVV10": "Back bonds broken in the cell: 4. Added atoms that lie beneath a neighbour: 1. Atoms other than H, N, O, S and halogens that lie over 1.2 Å from the starting places that they best match: 1 Nb (up to 1.9 Å; 1 lifted by over 1.5 Å, and at most 1.7).", "reaction_energies_eV (negative is downhill)": [{"reaction": "1/2 S₂(g) → S(surface)", "mean_from_the_starting_surface": {"r²SCAN+rVV10": -3.74, "RPBE": -2.99, "rev-vdW-DF2": -3.52}, "methods_on_its_sign": "they agree", "mean_from_6_to_9_in_the_cell": {"r²SCAN+rVV10": -2.98, "RPBE": -2.21, "rev-vdW-DF2": -2.84}}, {"reaction": "S(g) → S(surface)", "mean_from_the_starting_surface": {"r²SCAN+rVV10": -6.16, "RPBE": -5.33, "rev-vdW-DF2": -5.98}, "methods_on_its_sign": "they agree"}, {"reaction": "H₂S(g) → S(surface) + H₂(g)", "mean_from_the_starting_surface": {"r²SCAN+rVV10": -2.92, "RPBE": -2.22, "rev-vdW-DF2": -2.75}, "methods_on_its_sign": "they agree"}], "taking_off_an_atom": {"about": "The energy to take one atom of the surface into the gas, alone or with ligands from within 5 Å. PET-MAD-S ranked up to 12 unlike atoms that have enough within that reach, mostly with only their own and the nearest others, and DFT relaxed what the easiest of those left behind. That had no further search, so each value is an upper bound on its reaction's energy in this cell. A lone atom was taken from a modified site. Bonds and moves are net changes, since a like atom can drop into the hole. Only these products were tried.", "from_this_surface": [{"leaves_as": "Nb(g)", "its_unpaired_electrons_in_r²SCAN+rVV10": 5, "energy_eV": {"r²SCAN+rVV10": 7.12, "RPBE": 6.7, "rev-vdW-DF2": 7.76}, "methods_on_the_sign": "they agree", "bonds_cut": {"Nb–Nb": 6, "Nb–S": 1}, "net_bonds_gained_by_the_rest": {"Nb–S": 4}, "atoms_tried": 9, "largest_move_of_the_rest_Å": 2.41}], "from_the_starting_surface": [{"leaves_as": "Nb(g)", "its_unpaired_electrons_in_r²SCAN+rVV10": 5, "energy_eV": {"r²SCAN+rVV10": 8.08, "RPBE": 7.62, "rev-vdW-DF2": 8.63}, "methods_on_the_sign": "they agree", "bonds_cut": {"Nb–Nb": 6}, "atoms_tried": 2, "largest_move_of_the_rest_Å": 0.13}]}, "the_modified_layer": {"about": "All in r²SCAN+rVV10, as means over each group. For the surface's own atoms, two numbers are the values before and after the modification. Bonds are judged by distance. A back bond joins two of the starting surface's atoms, other than H and terminal groups, and counts as broken once it's 25% longer or another atom has gone into it. ICOHP (more negative for a stronger covalent bond, and not a bond energy) and the bond order ICOBI come from our DFT code's own, still provisional projection, and compare only between bonds of the same elements. Bader's charges are left out where their basins are in doubt. Löwdin's depend on the projection, and show only trends.", "added_atoms": [{"atoms": "6 S, bonded to 4 Nb", "height_over_those_Å": 1.4, "Bader_charge_e": -0.98, "Löwdin_charge_e": -0.29, "S–Nb": {"length_Å": 2.578, "range_Å": [2.38, 2.86], "ICOHP_eV": -2.71, "ICOBI": 0.48}}, {"atoms": "2 S, bonded to 3 Nb", "height_over_those_Å": 1.67, "Bader_charge_e": -0.92, "Löwdin_charge_e": -0.23, "S–Nb": {"length_Å": 2.447, "ICOHP_eV": -3.52, "ICOBI": 0.63}}, {"atoms": "1 S, bonded to 5 Nb, with at least one of those over 0.6 Å above it", "height_over_those_Å": -0.01, "Bader_charge_e": -1.32, "Löwdin_charge_e": 0.0, "S–Nb": {"length_Å": 2.567, "range_Å": [2.39, 2.78], "ICOHP_eV": -2.48, "ICOBI": 0.38}}], "lowest_and_highest_added_atom_over_the_starting_top_Å": [-0.6, 1.92], "mean_distance_to_the_nearest_like_added_atom_Å": {"S": 3.2}, "the_surface's_atoms": [{"atoms": "3 Nb, bonded to 1 S of the added atoms", "rise_Å": -0.05, "Bader_charge_e": [0.03, 0.2], "change_of_Löwdin_charge_e": 0.04, "back_bonds_an_atom": {"before": 7.3, "kept": 6.7, "broken": 0.7}, "kept_back_bonds": {"to": "Nb", "length_Å": [2.839, 2.854], "ICOHP_eV": [-1.94, -1.88], "ICOBI": [0.498, 0.47]}}, {"atoms": "4 Nb, bonded to 2 S of the added atoms", "rise_Å": 0.14, "Bader_charge_e": [-0.1, 0.57], "change_of_Löwdin_charge_e": 0.28, "back_bonds_an_atom": {"before": 6.0, "kept": 6.0, "new": {"Nb": 0.2}}, "kept_back_bonds": {"to": "Nb", "length_Å": [2.827, 2.883], "ICOHP_eV": [-2.13, -1.75], "ICOBI": [0.602, 0.453]}}, {"atoms": "6 Nb, bonded to 3 S of the added atoms", "rise_Å": 0.17, "Bader_charge_e": [-0.1, 0.7], "change_of_Löwdin_charge_e": 0.27, "back_bonds_an_atom": {"before": 6.0, "kept": 5.7, "broken": 0.3}, "kept_back_bonds": {"to": "Nb", "length_Å": [2.825, 2.891], "ICOHP_eV": [-2.13, -1.73], "ICOBI": [0.603, 0.456]}}, {"atoms": "1 lifted Nb, bonded to 6 S of the added atoms", "rise_Å": 1.72, "Bader_charge_e": [-0.1, 1.4], "change_of_Löwdin_charge_e": 0.57, "back_bonds_an_atom": {"before": 6.0, "kept": 2.0, "broken": 4.0, "new": {"Nb": 1.0}}, "kept_back_bonds": {"to": "Nb", "length_Å": [2.852, 2.98], "ICOHP_eV": [-2.16, -1.2], "ICOBI": [0.601, 0.368]}}], "broken_back_bonds_in_the_cell": 4}, "levels_eV": {"work_function_before_and_after": {"r²SCAN+rVV10": [4.69, 5.12], "RPBE": [4.38, 4.88], "rev-vdW-DF2": [4.72, 5.19]}, "its_change": {"r²SCAN+rVV10": 0.43, "RPBE": 0.49, "rev-vdW-DF2": 0.47}}, "other_structures": {"others_that_r²SCAN+rVV10_relaxed_to_within_0.01_to_0.2_eV_a_cell": 1, "some_with_other_sites_or_bonds (which needn't be the next lowest)": [{"r²SCAN+rVV10_energy_above_this_one_eV_a_cell": 0.26, "added_atoms": "4 S bonded to 3 Nb; 4 S bonded to 4 Nb; 1 S bonded to 9 Nb, with at least one of those over 0.6 Å above it. Broken bonds of the surface's own: 2."}, {"r²SCAN+rVV10_energy_above_this_one_eV_a_cell": 0.43, "added_atoms": "4 S bonded to 3 Nb; 4 S bonded to 4 Nb; 1 S bonded to 6 Nb, with at least one of those over 0.6 Å above it. Broken bonds of the surface's own: 2."}, {"r²SCAN+rVV10_energy_above_this_one_eV_a_cell": 1.08, "added_atoms": "4 S bonded to 3 Nb; 3 S bonded to 4 Nb; 2 S bonded to 2 Nb. Broken bonds of the surface's own: 0."}]}, "structure": {"about": "Relaxed in r²SCAN+rVV10, in Cartesian Å, and without its 36 deepest atoms.", "cell": [[10.925, 0.0, 0.0], [-3.973, 8.427, 0.0], [0.0, 0.0, 29.0]], "added": ["S 8.67 4.52 13.14", "S 7.03 8.01 13.14", "S 0.75 6.19 13.13", "S 3.27 0.85 13.13", "S 0.45 2.79 13.09", "S 3.93 7.85 13.09", "S 6.56 2.25 13.08", "S 3.73 4.34 13.03", "S 9.77 2.02 10.62"], "others": ["Nb 9.13 1.74 12.94", "Nb -0.41 4.79 11.50", "Nb 1.45 0.85 11.50", "Nb -2.93 6.34 11.46", "Nb 2.57 6.34 11.46", "Nb 4.54 2.16 11.46", "Nb 0.03 7.74 11.41", "Nb 2.10 3.57 11.41", "Nb 5.15 5.00 11.24", "Nb 5.49 7.76 11.20", "Nb 7.50 3.51 11.20", "Nb 6.90 0.68 11.15", "Nb 1.01 5.63 9.10", "Nb 3.00 1.42 9.10", "Nb -1.48 7.02 9.07", "Nb 0.56 2.84 9.03", "Nb 3.53 4.24 9.02", "Nb -1.94 4.25 8.98", "Nb 0.06 0.02 8.98", "Nb 1.46 8.41 8.95", "Nb 6.53 5.65 8.92", "Nb 3.96 7.00 8.92", "Nb 5.93 2.81 8.91", "Nb 8.38 1.38 8.78"]}, "run_times": ["r²SCAN+rVV10 relaxation of the starting surface in our DFT code, with other functionals' single points (60 atoms): 4,044 s on 16 vCPUs (Intel Xeon).", "r²SCAN+rVV10 relaxations of a gas in our DFT code, with other functionals' single points, 5 runs (1 to 3 atoms): 29 to 966 s each on 8 vCPUs (AMD EPYC).", "relaxations with the treatment undone, on the learned potential PET-MAD-S (1.6): 13 s on 32 vCPUs (AMD EPYC 9755).", "r²SCAN+rVV10 relaxations of the surfaces that products leave behind, in our DFT code, with other functionals' single points, 2 runs (59 to 68 atoms): 915 to 1,842 s each on 32 vCPUs (AMD EPYC, AMD EPYC 9755).", "basin hopping on the learned potentials PET-MAD-XS and PET-MAD-S (1.6), 3 runs (69 atoms): 898 to 1,190 s each on 16 vCPUs (AMD EPYC, Intel Xeon).", "random changes to structures, with no calculation, 2 runs: 5 to 6 s each on 4 vCPUs (Intel Xeon).", "relaxations with a learned potential, and not DFT, 4 runs (69 atoms): 1 to 8 s each on one shared H100.", "r²SCAN+rVV10 relaxations of a coverage's candidates in our DFT code, with other functionals' single points, 2 runs (69 atoms): 4,117 to 6,882 s each on 32 vCPUs (AMD EPYC)."]}